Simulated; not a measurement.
{"fragment": "SiH3SiH", "formula": "Si2H4", "face": "NbSi₂(10-12)", "about": "Part of a network of reactions for the thermal atomic layer deposition of NbSi2 on itself. The slab was cut from the crystal at rev-vdW-DF2's lattice (a = 4.810, c = 6.607 Å), and is 7.6 Å thick, with its lowest 52% of atoms held and Si outermost. In rev-vdW-DF2 it had the lowest surface energy, by only 1 to 3%, of 24 endings of 6 low-index faces that aren't polar, each in its smallest cell, at chemical potentials midway between those of the film's equilibria with its two neighbouring solids. In rev-vdW-DF2's tests of this slab with Cl, CO and an adatom, a finer k-mesh than the energies' moved an energy of adsorption by up to 0.006 eV (0.5%), a wider cell (where the site was the same) by 0.01 eV (1.0%), and more held layers by 0.03 eV (2.5%), where the percentages are of those energies' mean size.", "method": "Plane-wave PAW DFT. rev-vdW-DF2 made the structures and vibrations, from starts that learned potentials proposed, and r²SCAN+rVV10, optB88-vdW and RPBE are single points on those structures. optB88-vdW is close kin to rev-vdW-DF2, so their agreement shows little, and RPBE has no dispersion, so it binds large fragments too weakly. A star marks what is adsorbed. Each fragment is alone in its cell on a clean face, where a film that grows is crowded and rough. Energies are electronic, with no zero-point energy unless they say so. The slab is Nb27Si60, with its lowest 45 atoms held, in a cell of 1.53 nm² by 25 Å, with a dipole correction. Its k-mesh is 2×2 shifted for structures and 3×3 shifted for energies, which are extrapolated from a Gaussian smearing of 0.2 eV. Each energy had a search for lower electronic states. rev-vdW-DF2's also tested for a magnet, and the other methods have spin only where it found one. Free molecules and solids were relaxed in rev-vdW-DF2 too, in cells and meshes of their own, and each method has one cutoff for them and the slab. Atoms count as bonded within 1.22 times the sum of their covalent radii plus 0.1 Å, and hollows of different stacking aren't told apart. Wavenumbers are with the slab held still, so by the reduced mass the stretch of a bond to one of its atoms is too low, by up to about half where that atom is much the lighter.", "search": "The learned potential PET-MAD relaxed 40 starts, which were made by docking it at random sites. It then tried 16 changes to the lowest. Another learned potential relaxed 96 more starts. DFT relaxed 3 of the proposed structures.", "known_errors": ["Against 9 binding energies of H, O and small molecules on Ru, Rh and Ir, derived from measurements, the mean absolute error was 0.33 eV (29% of the mean size) in rev-vdW-DF2, 0.49 (43%) in r²SCAN+rVV10, 0.33 (29%) in optB88-vdW and 0.29 (25%) in RPBE. In rev-vdW-DF2, all of them were too strong. RPBE's error is mostly that of NH₃ and two alkanes, which it binds too weakly or not at all. In rev-vdW-DF2, 7 differences between them of over 0.2 eV (0.61 on average) were 25% off, and 100% had the right sign. So rev-vdW-DF2 missed our pass mark (0.2 eV and 25%, with differences under 50% off and 85% right in sign). Trends between faces are barely tested. No measured case had a halogen, a precursor or a large ligand, or was on Mo or a compound.", "A random 75 early fragments were searched again, about three times as hard and from another seed. In rev-vdW-DF2 that found a state over 0.1 eV lower (3% of a mean formation energy) in 6 of them, by at most 0.8 eV. The larger ones among them had had about 50 to 65 starts on PET-MAD, where later ones have 112."], "first_starts_that_became_something_else_on_PET-MAD": {"SiH3* + SiH*": 5, "SiH2SiH* + H*": 1}, "formation_energy_eV": {"reaction": "2 SiH4(g) → SiH3SiH* + 2 H2(g)", "rev-vdW-DF2": -1.33, "r²SCAN+rVV10": -1.41, "optB88-vdW": -0.97, "RPBE": -0.51, "range": "0.90 eV, 85% of their mean size (0.44 eV without RPBE)", "signs": "agree"}, "in_rev-vdW-DF2": {"bonded": "Si to 1 Nb and 2 Si; Si to 2 Nb and 2 Si; H to 1 Nb (×2)", "bonds_to_the_slab_Å": {"Si1–Si(s)": [2.3, 2.44], "Si1–Nb(s)": [2.64], "Si3–Nb(s)": [2.66, 2.71], "Si3–Si(s)": [2.75, 2.78], "H4–Nb(s)": [1.9], "H6–Nb(s)": [1.89]}, "own_bonds_Å": {"Si1–H2": 1.49, "Si1–Si3": 2.48, "Si3–H4": 1.73, "Si3–H5": 1.5, "Si3–H6": 1.73}, "bader_charge_e": -0.63, "bader_charges_e": {"Si1": 0.4, "H2": -0.6, "Si3": 1.21, "H4": -0.52, "H5": -0.6, "H6": -0.52}, "work_function_eV": {"clean": 4.98, "with_it": 4.73}, "d_band_centre_of_the_bonded_atoms_when_clean_eV": 0.62, "largest_move_of_a_slab_atom_Å": 0.19, "wavenumbers_cm-1": "114 172 239 255 296 347 432 472 483 501 620 632 954 1047 1442 1471 2081 2131", "poses_and_their_eV_above_it_on_the_structures_mesh": [["Si to 1 Nb and 2 Si; Si to 2 Nb and 2 Si; H to 1 Nb (×2)", 0.0], ["Si to 2 Nb and 2 Si; H to 1 Nb", 0.23]], "structure_Å": "Si1 0.00 0.00 1.17; H2 -0.43 -0.04 2.60; Si3 2.27 1.01 1.06; H4 2.35 2.72 0.81; H5 2.44 1.29 2.53; H6 3.78 0.18 1.19; Nb(s) -0.72 -0.92 -1.20; Si(s) 0.03 1.69 -0.38; Si(s) 1.56 -1.46 0.00; Nb(s) 2.53 2.63 -1.09; Nb(s) 3.90 -0.20 -0.66"}, "run_times": ["a search for a fragment's poses with the learned potential PET-MAD (93 atoms): 331 s on 16 vCPUs (AMD EPYC).", "relaxations with a learned potential, and not DFT (93 atoms): 14 s on one shared H100.", "rev-vdW-DF2 relaxation of a slab, 4 runs (87 to 93 atoms): 33 to 243 s each on 16 vCPUs (AMD EPYC).", "rev-vdW-DF2 single point on a slab, with a search for lower electronic states, 3 runs (87 to 93 atoms): 16 to 298 s each on 16 vCPUs (AMD EPYC).", "r²SCAN+rVV10 single point on a slab, with a search for lower electronic states, 2 runs (87 to 93 atoms): 89 to 156 s each on 16 vCPUs (AMD EPYC).", "optB88-vdW single point on a slab, with a search for lower electronic states, 2 runs (87 to 93 atoms): 48 to 60 s each on 16 vCPUs (AMD EPYC).", "RPBE single point on a slab, with a search for lower electronic states, 2 runs (87 to 93 atoms): 24 to 84 s each on 16 vCPUs (AMD EPYC).", "rev-vdW-DF2 force constants of an adsorbate by finite differences in the DFT code (93 atoms): 757 s on 16 vCPUs (AMD EPYC)."]}